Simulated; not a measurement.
{"material": "amorphous Hf₇₀La₃₀ oxynitride with 50% N", "nominal_atomic_percent": {"Hf": 28.23, "La": 12.1, "N": 29.84, "O": 29.84}, "how_its_cells_were_made": "The learned potential PET-MAD-S 1.6 cooled 6 melts of about 101 atoms (starting temperature 4400 to 4500 K) at 97 to 99 K/ps, with its pressure corrected to DFT's, to 45% of their starting temperature, and then to 300 K in a few ps. VASP, in r²SCAN+rVV10 without spin, then relaxed each glass's atoms and volume at 0 K. Springs kept the hot anions from pairing. So fast a quench leaves more disorder than a real glass has, and the composition may really crystallise or unmix.", "cells": 6, "density": {"method": "The volume that VASP's r²SCAN+rVV10 gave after the learned potential's quench.", "known_error": "It was 4% from the measured density (root mean square) in 45 oxide glasses and dense films.", "g_per_cm3": 8.72}, "thermal_conductivity": {"method": "Calculated by the harmonic theory of Allen and Feldman, in r²SCAN+rVV10 without spin, by our plane-wave PAW DFT code. That relaxed each cell's atoms again at its volume, to 0.003 eV/Å, and found its force constants by perturbation theory, at 500 eV and Γ. They were interpolated to 4×4×4 wavevectors, with the long-ranged forces of the Born charges. A mode's diffusivity sums its couplings to the others by the heat flux, and we gave that sum's delta function a Gaussian's standard deviation of 0.93 to 1 meV, which is four spacings of the lower half of the modes. The modes have Bose–Einstein statistics, and the structure is frozen at every temperature. Anharmonicity, the long free paths of sound waves, any electrons' heat and a film's interfaces are left out.", "known_error": "It usually reads low, and it failed its check on films. For about 55 bulk oxide glasses at room temperature, it gave a median 0.8 of the measured value, and 0.65 to 1.1 for eight in ten. About a quarter of those were measured as diffusivities, which we multiplied by our own heat capacities. For 19 oxide and nitride films the median was 0.8 too, but that range was 0.5 to 1.6, and it predicted the changes between one laboratory's films no better than assuming none. In–Zn and In–Ga–Zn oxides read 0.45 to 0.75, and no oxide of Hf or Zr could be checked. Other temperatures are nearly unchecked, and the cold values can be much lower still, as Si₃N₄'s was at 100 K.", "numerical_tests": "In tests on three to fourteen oxide cells each, other k-points, a higher cutoff or HSE06 moved the value at 300 K by under 2%. Twice the atoms moved Al₂O₃'s by 2%, and SiO₂'s by −1 ± 8%. VASP's force constants, with our own sum, agreed within 3% in two cells.", "cautions": ["Some of these results are doubtful; see the notes after them."], "at_300_k_w_per_m_k": 0.758, "its_standard_error_over_the_cells": 0.02, "by_cell_at_300_k_w_per_m_k": {"1": 0.802, "2": 0.815, "3": 0.753, "4": 0.682, "5": 0.751, "6": 0.746}, "thermal_diffusivity_at_300_k_mm2_per_s": 0.338, "by_temperature_w_per_m_k": {"100 K": 0.412, "150 K": 0.543, "200 K": 0.64, "250 K": 0.709, "300 K": 0.758, "400 K": 0.819, "500 K": 0.852, "600 K": 0.871}, "notes_on_the_results": {"cautions": ["In cells 4 and 6, some interpolated modes away from Γ are imaginary, and are left out."]}}, "minimum_thermal_conductivity": {"method": "Cahill and Pohl's formula, for comparison, with the speeds of sound from Voigt's averages of VASP's r²SCAN+rVV10 elastic constants. For those a learned potential proposed how the ions follow a strain.", "known_error": "For about 75 oxides and nitrides, the value at 300 K was a median 1.0 times the measured one, and 0.7 to 1.6 for eight in ten. Such cells' Young's moduli average about a fifth under the measured ones, so the speeds are probably a tenth low.", "longitudinal_and_transverse_speeds_km_per_s": [4.55, 2.35], "at_300_k_w_per_m_k": 0.79, "at_high_temperature_w_per_m_k": 0.86}, "thermodynamics": {"method": "Our harmonic sums over the same r²SCAN+rVV10 modes of our DFT code, at constant volume.", "known_error": "They weren't checked against measurements. They leave out anharmonicity, expansion, the glass transition and the configurational entropy.", "heat_capacity_j_per_g_k": {"100 K": 0.122, "150 K": 0.172, "200 K": 0.21, "250 K": 0.237, "300 K": 0.257, "400 K": 0.283, "500 K": 0.297, "600 K": 0.305}, "vibrational_entropy_at_300_k_j_per_k_and_mole_of_atoms": 22.9, "zero_point_energy_mev_per_atom": 61.7}, "vibrations": {"method": "Our sums over the same harmonic r²SCAN+rVV10 modes and Allen–Feldman diffusivities of our DFT code, with the cells pooled. A participation ratio is 1 where all atoms share a mode's energy equally.", "known_error": "They weren't checked against measurements. In four cells of various glasses, VASP's wavenumbers agreed within about 5 cm⁻¹ (root mean square). So small a cell describes the lowest band poorly, and overstates a localised mode's participation ratio.", "columns": ["per cent of the modes", "their mean diffusivity in mm²/s", "per cent of the conductivity at 300 K", "their mean participation ratio at Γ", "per cent of the infrared intensity at Γ, by the Born charges of every cell"], "by_wavenumber_per_cm": {"0 to 50": [2.7, 0.758, 7.6, 0.21, 0.2], "50 to 100": [10.7, 0.46, 18.3, 0.27, 1.1], "100 to 150": [12.8, 0.387, 18.2, 0.28, 2.2], "150 to 200": [10.4, 0.312, 11.6, 0.31, 3.8], "200 to 250": [7.5, 0.197, 5.1, 0.3, 5.2], "250 to 300": [6.0, 0.225, 4.4, 0.27, 11.6], "300 to 350": [6.5, 0.304, 6.0, 0.27, 16.8], "350 to 400": [6.3, 0.336, 6.2, 0.28, 14.9], "400 to 450": [6.4, 0.331, 5.7, 0.28, 10.0], "450 to 500": [6.5, 0.307, 5.0, 0.26, 8.8], "500 to 550": [6.1, 0.294, 4.1, 0.26, 8.4], "550 to 600": [5.3, 0.3, 3.3, 0.25, 6.1], "600 to 650": [3.5, 0.305, 2.0, 0.22, 4.0], "650 to 700": [3.1, 0.274, 1.4, 0.2, 2.4], "700 to 750": [2.5, 0.185, 0.7, 0.15, 1.6], "750 to 800": [1.8, 0.109, 0.3, 0.09, 1.4], "800 to 850": [1.5, 0.059, 0.1, 0.05, 1.4], "850 to 900": [0.3, 0.037, 0.0, 0.03, 0.2]}}, "dielectric_response": {"method": "Perturbation theory in r²SCAN+rVV10 by our DFT code, on a shifted 2×2×2 mesh, with the ions' part from the harmonic modes at Γ. One soft mode can dominate that part in a cell, so these are medians over every cell.", "known_error": "These weren't themselves checked against measurements. In 356 oxide cells both constants were a median 2% above those of a method in VASP, whose static constant erred by about 25% against measured oxides. That one was 1.6 to 1.8 times too high for five of nine films with much La or Zr, and only 0.4 to 0.6 of the four highest measured constants, those of Nb₂O₅, SrTa₂O₆, LaLuO₃ and a bismuth borate.", "electronic_dielectric_constant": 5.88, "static_dielectric_constant": 26.9, "mean_born_charges_e": {"Hf": 4.61, "La": 4.24, "N": -3.33, "O": -2.76}}, "run_times": ["r²SCAN+rVV10 relaxation, perturbation theory with a field and Allen–Feldman sums in our DFT code, 6 runs (99 to 104 atoms): 912 to 1,170 s each on 16 vCPUs (AMD EPYC)."]}